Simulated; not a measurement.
{"formula": "BaB2S3O13", "space_group": "Pnma", "property": "lattice thermal conductivity", "of": {"temperature_K": 600}, "method": {"name": "the phonons' Boltzmann equation with three-phonon, four-phonon and isotope scattering, and wave-like tunnelling between branches, on forces from r²SCAN", "program": "The DFT code, phono3py 4.13 and FourPhonon 1.3, with our own scripts for the force constants", "known_error": "In our tests near 300 K, some in PBEsol, crystals that were too anharmonic for this method or had imaginary modes came out at 0.3 to 4 times the measured value."}, "notes": ["The crystal is taken as perfectly ordered, and any mixing of its elements on one kind of site, as in a solid solution, would usually lower the conductivity, and greatly if their masses differ widely.", "An element's sites are numbered in the order in which the structure lists them.", "Wavevectors q are in the reciprocal axes of the conventional cell.", "The remaining notes are on the crystal's structure and ground state.", "The gap in r²SCAN is typically 20 to 30% too narrow, by our tests."], "caution": "Some of these results are doubtful; see the notes after them.", "values": {"conductivity_W_per_m_K": null}, "structure": {"cell": {"a": 17.283, "b": 12.519, "c": 4.438}, "sites": [["Ba", "4c", 0.2166, 0.25, 0.0256], ["B", "8d", 0.0816, 0.6502, 0.5624], ["S", "4c", 0.0449, 0.25, 0.6381], ["S", "8d", 0.1497, 0.564, 0.0566], ["O", "4c", 0.0473, 0.25, 0.96], ["O", "4c", 0.1218, 0.25, 0.5081], ["O", "4c", 0.3813, 0.25, 0.0319], ["O", "8d", 0.0013, 0.1526, 0.5199], ["O", "8d", 0.0808, 0.6067, 0.8793], ["O", "8d", 0.1215, 0.5654, 0.3826], ["O", "8d", 0.165, 0.0453, 0.9824], ["O", "8d", 0.2152, 0.6356, 0.0225]], "relaxed_in": "r²SCAN", "starting_structure": "a calculated one from the Materials Project"}, "ground_state": {"method": "r²SCAN", "program": "dft", "energy_above_hull_meV_per_atom": 0, "magnetic_order": "none"}, "notes_on_the_results": {"notes": ["The conductivity isn't settled, since the calculation gives its phonons a mean width of 8.6% of their frequencies, which is too wide for the method, whose limit is 8%. That width may be the method's error, since the crystal has stiff bonds, with phonons up to 1377 cm⁻¹, and where such bonds swing, as in a molecular ion, this method can overstate four-phonon scattering. Without four-phonon scattering, whose calculated rates are unsure once they are so high, the mean width would be 2.9%. The fitted force constants give no imaginary phonon.", "The solution itself came to 1.06 W/(m K), as a mean over directions. That and the figures below may be far off, and count as no values. In our tests, crystals that were too anharmonic mostly came out at 0.4 to 0.9 times their measured conductivities, but CuI at 4 times. The force constants were fitted to the forces in 36 randomly displaced supercells, with Born charges found by perturbation theory with r²SCAN.", "By direction, the solution came to 0.98 W/(m K) along a, 0.81 along b and 1.40 along c.", "The heat capacity is 2.70 MJ/(m³ K). In displacements as large as classical thermal motion's, the cubic forces are 18% of the harmonic ones. The strongest bonds set that figure, which says little of a loosely held atom. Over all the modes, most of which carry little heat, the phonons' widths are on average 8.6% of their frequencies, and would be 2.9% without four-phonon scattering. Four-phonon collisions make 27% of the scattering of those that carry the heat.", "Half of the heat is carried by phonons below 60 cm⁻¹, and nine tenths below 664, in a spectrum that reaches 1377. Half is carried by free paths of over 2.4 nm, in modes that hold 1.1% of the heat capacity. Half is carried by phonons that are faster than 2.0 km/s, and half by those that live longer than 1.1 ps. These medians follow whichever modes still carry the heat, so more scattering can raise them.", "By frequency, in steps of 100 cm⁻¹ from zero, the shares of the heat are 61, 4, 6, 5, 4, 6, 6, 1, 3 and 1%, with 4% above 1000. By branch, counted from the lowest at each wavevector, the first 6 carry 20, 10, 3, 11, 1 and 2%, and the other 222 together 52%.", "These are the 8 modes with the largest shares of the heat on this mesh of 45 wavevectors, each with its number of equivalent wavevectors, its frequency, speed and lifetime, and their joint share: branch 4 at q = (1/3, 0, 0), ×2, 31 cm⁻¹, 4.4 km/s, 7.3 ps, 5.1%; branch 1 at q = (1/3, 1/3, 0), ×4, 28 cm⁻¹, 2.8 km/s, 5.7 ps, 4.4%; branch 4 at q = (1/3, 1/3, 0), ×4, 38 cm⁻¹, 3.1 km/s, 4.1 ps, 4.1%; branch 1 at q = (1/3, 0, 1/5), ×4, 37 cm⁻¹, 2.6 km/s, 3.4 ps, 3.9%; branch 2 at q = (1/3, 1/3, 0), ×4, 32 cm⁻¹, 2.8 km/s, 4.3 ps, 3.5%; branch 1 at q = (1/3, 0, 0), ×2, 14 cm⁻¹, 2.0 km/s, 22 ps, 3.4%; branch 2 at q = (1/3, 0, 0), ×2, 22 cm⁻¹, 3.3 km/s, 8.2 ps, 3.2%; branch 1 at q = (0, 1/3, 0), ×2, 17 cm⁻¹, 1.8 km/s, 15 ps, 3.0%. The modes nearest Γ also stand for the longer waves that the mesh misses, so their shares, and those of the lowest frequencies, depend on the mesh. The four-phonon rates are sampled at random, so the lifetime and share of a mode that is scattered mostly that way can be far off.", "It would be 36% higher without four-phonon scattering, 3% higher with one isotope of each element, and the same by relaxation times, which treat every collision as resisting the flow. Tunnelling between modes gives 51% of it, or 0.55 W/(m K), which is left out of the shares of the heat above. Our own correction for the longest sound waves, which phono3py's mesh samples poorly, gives 5% of the conductivity. In grains of 100 nm, whose walls scatter every phonon, it is 1.02 W/(m K), or 96% as much. That includes 0.55 W/(m K) of tunnelling, which was calculated again with the walls' scattering added to the modes' widths. Of the heat in those grains, tunnelling aside, half is carried below 63 cm⁻¹ and nine tenths below 753, and the lowest three branches carry 31%. With tunnelling, the conductivity within such a grain is 0.91 W/(m K) along a, 0.78 along b and 1.38 along c. Tunnelling isn't calculated again for the mean values without four-phonon scattering and with one isotope of each element, but is held at 0.55 W/(m K).", "By the fitted force constants, the lowest optical mode at Γ is 34 cm⁻¹, moving the atoms mostly along b, with 41% of its kinetic energy on O, 37% on Ba and 18% on S (18% on S2); and the lowest mode of the waves that double the cell, at q = (1/2, 0, 0), is 20 cm⁻¹, moving the atoms mostly along b, with 45% of its kinetic energy on O, 30% on Ba and 21% on S (14% on S2). Under 40 cm⁻¹ the fit can be off by tens of cm⁻¹, and can hide a weak instability. A mode can be low because its atoms are heavy, so these shares needn't show which atom is held most loosely.", "At 600 K its phonons are strongly damped. Heat then also shifts their frequencies, which is left out, and can change the value by a third or more. The widths and the four-phonon share may be too high, and the conductivity too low, since the crystal has stiff bonds, with phonons up to 1377 cm⁻¹, and where such bonds swing, as in a molecular ion, this method can overstate four-phonon scattering.", "In its harmonic spectrum, by frozen waves, a mode at Γ or on the zone's boundary is too soft, beside the calculation's noise, to be sure of its frequency or that it's real."]}, "run_times": {"this_property": ["Drawing of randomly displaced supercells: 8 s on 4 vCPUs (AMD EPYC).", "r²SCAN single point, 40 runs: from 12 s (228 atoms, 1 k-point) to 65 s (380 atoms, 2 k-points) on 16 vCPUs (AMD EPYC), summing to 22 min.", "r²SCAN DFPT permittivity and Born charges with their ground state (76 atoms, 12 k-points, further k-points of its own for the field's response): 63 s on 16 vCPUs (AMD EPYC).", "phono3py and FourPhonon, phonon Boltzmann transport with three-phonon scattering and randomly sampled four-phonon processes, after a fit of force constants to given forces (76 atoms, 45 three-phonon q-points): 22 min on 16 vCPUs (AMD EPYC).", "Together these used 12 vCPU-hours."]}}